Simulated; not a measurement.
{"formula": "Zr5B2Te", "space_group": "I4/mcm", "property": "Bader charges", "method": {"name": "r²SCAN, with Bader's analysis of the density", "program": "our DFT code", "known_error": "In our tests on over 100 crystals, our DFT code's and VASP's mean charges of an element differed by 0.01 e in the median, and by about 0.3 e at most, in perchlorates, where our DFT code's match a calculation with all the electrons."}, "notes": ["Sites are numbered by element in the order of the structure's list, and are given only where an element's atoms differ by 0.05 e or more.", "A Bader charge is not an oxidation state: in a salt it's usually smaller, and in an alloy it also counts how the atoms share the space.", "Our own script averages the atoms' charges, and gives any maximum of the density on a bond between two like atoms of a non-metal or metalloid to those atoms.", "Electrons between the atoms, as in an electride, count as an atom's unless the density has a maximum there.", "The values leave out spin–orbit coupling."], "caution": "The crystal's structure or ground state is in some doubt; see the notes after the results.", "structure": {"cell": {"a": 6.714, "c": 12.785}, "sites": [["Zr", "4c", 0, 0, 0], ["Zr", "16l", 0.1701, 0.6701, 0.1282], ["B", "8h", 0.3919, 0.8919, 0], ["Te", "4a", 0, 0, 0.25]], "relaxed_in": "r²SCAN", "starting_structure": "a calculated one from the Alexandria database"}, "values": {"mean_charges_e": {"Zr": 1.07, "B": -1.77, "Te": -1.81}, "charges_of_unlike_sites_e": {"Zr1": 0.77, "Zr2": 1.15}, "mean_basin_volumes_Å3": {"Zr": 16.6, "B": 15.4, "Te": 30.3}}, "ground_state": {"method": "r²SCAN", "program": "our DFT code", "energy_above_hull_meV_per_atom": 107, "magnetic_order": "ferromagnetic", "kind_of_order_is_decided_in_this_method": false}, "notes_on_the_results": {"notes": ["The remaining notes are on the crystal's structure and ground state.", "The magnetic order is undecided, since the lowest states are too close to rank with confidence. DFT often gives a metal weak moments that the real one lacks, so this one's may not be real."]}, "run_times": {"this_property": ["Our DFT code, r²SCAN single point with Bader charges (16 atoms, 392 k-points, spin-polarised): 40 s on 16 vCPUs (Intel Xeon)."]}}